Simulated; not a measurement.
{"formula": "V5W(PO4)6", "space_group": "P1", "property": "refractive index and optical absorption", "method": {"name": "r²SCAN+U by independent particles, moved to HSE06's gap, without excitons, local fields, phonons or spin–orbit coupling", "program": "dft", "known_error": "We have no test on magnets, and in our tests on 54 other crystals with direct gaps over 1.2 eV, it missed the refractive index measured below the gap by 3% on average."}, "notes": ["In a magnet one shift for all transitions is crude, and those within an ion's own shell, which colour many such crystals, are missing. If p, d or f levels of W form a band edge, spin–orbit coupling mixes them, which can brighten a weak or forbidden transition, though not one that parity forbids.", "Spin–orbit coupling, which is left out, may change the gap and this spectrum.", "The onsets share the error of HSE06's gap. In our tests on 44 magnetic insulators of 3d metals, HSE06 missed the measured gap, mostly an edge of absorption, by 0.7 eV on average, and was usually too wide.", "Coordinates of k are in the reciprocal axes of the conventional cell.", "The remaining notes are on the crystal's structure and ground state.", "The gap in r²SCAN+U may be too narrow, but a U on Mo or W can also open a gap in a crystal that is really a metal.", "The magnetic orders were compared without spin–orbit coupling, which is strong on W, and can change which is lowest.", "r²SCAN+U can choose the wrong magnetic order, or give one to a crystal that really has none.", "With a U, an order of the d orbitals can distort a crystal far more than it really does."], "caution": "Some of these results are doubtful; see the notes after them.", "values": {"refractive_index_at_long_wavelengths": 1.85, "electronic_permittivity": 3.41, "refractive_index_at_589_nm": 1.88, "refractive_index_at_589_nm_by_polarisation": {"at 52° from c": 1.81, "at 55° from b": 1.87, "at 33° from a": 1.97}, "birefringence_at_long_wavelengths": 0.062, "birefringence_at_589_nm": 0.163, "abbe_number": null, "onset_of_direct_absorption_at_1_per_μm_eV": 1.63, "onset_above_band_gap_eV": 0.01, "onset_of_direct_absorption_at_10_per_μm_eV": 3.63, "direct_absorption_at_589_nm_per_μm": 0.019, "efficiency_of_an_ideal_solar_cell_0.5_μm_thick_by_direct_absorption_percent": 19.1}, "structure": {"cell": {"a": 8.468, "b": 8.515, "c": 8.528, "alpha": 60.6, "beta": 60.99, "gamma": 60.96}, "sites": [["V", "1a", 0, 0, 0], ["V", "1a", 0.1418, 0.1378, 0.1407], ["V", "1a", 0.4996, 0.4989, 0.5005], ["V", "1a", 0.642, 0.6394, 0.6393], ["V", "1a", 0.8561, 0.8594, 0.8592], ["W", "1a", 0.3556, 0.3561, 0.3567], ["P", "1a", 0.0359, 0.7519, 0.4583], ["P", "1a", 0.2461, 0.5427, 0.9528], ["P", "1a", 0.4569, 0.0347, 0.7528], ["P", "1a", 0.5433, 0.953, 0.2478], ["P", "1a", 0.7533, 0.4577, 0.0356], ["P", "1a", 0.9516, 0.2452, 0.5432], ["O", "1a", 0.0006, 0.1787, 0.3879], ["O", "1a", 0.0078, 0.8039, 0.6162], ["O", "1a", 0.0569, 0.9088, 0.2609], ["O", "1a", 0.0891, 0.7371, 0.9464], ["O", "1a", 0.1122, 0.3174, 0.5007], ["O", "1a", 0.1803, 0.3852, 0.0006], ["O", "1a", 0.2378, 0.5872, 0.4343], ["O", "1a", 0.26, 0.0574, 0.9071], ["O", "1a", 0.3187, 0.4987, 0.1127], ["O", "1a", 0.3871, 0.9992, 0.1797], ["O", "1a", 0.4081, 0.5561, 0.7609], ["O", "1a", 0.4371, 0.2369, 0.5866], ["O", "1a", 0.497, 0.8853, 0.6817], ["O", "1a", 0.4979, 0.1127, 0.3195], ["O", "1a", 0.5552, 0.76, 0.41], ["O", "1a", 0.588, 0.4353, 0.2365], ["O", "1a", 0.614, 0.0071, 0.8105], ["O", "1a", 0.6828, 0.4962, 0.8845], ["O", "1a", 0.7377, 0.9468, 0.0925], ["O", "1a", 0.7587, 0.4055, 0.5577], ["O", "1a", 0.8078, 0.6157, 0.0086], ["O", "1a", 0.8859, 0.6797, 0.4943], ["O", "1a", 0.9096, 0.2611, 0.0572], ["O", "1a", 0.9454, 0.088, 0.739]], "relaxed_in": "r²SCAN+U (U = 1 eV on V and 3 eV on W)", "starting_structure": "a calculated one from the Alexandria database"}, "ground_state": {"method": "r²SCAN+U", "program": "dft", "energy_above_hull_meV_per_atom": 33, "magnetic_order": "ferrimagnetic", "kind_of_order_is_decided_in_this_method": false}, "notes_on_the_results": {"notes": ["Every transition is moved up by 0.76 eV, which makes the least direct gap 1.63 eV, as in HSE06. That is also its band gap, to within 0.02 eV.", "The transition across r²SCAN+U's least direct gap, at the zone-boundary point k = (0, 0.5, 0.5), is forbidden or nearly so: its Kane energy 2|p|²/m is under 0.01 eV. No transition at that point up to 3.0 eV higher has a mean Kane energy of 1 eV.", "The polarisations' onsets lie close together: their spread, from where one reaches 1 per μm to where all do, is 0.01 eV.", "Up to 9 eV, the mean ε₂, smoothed by 0.1 eV, has peaks of 0.50 at 2.7 eV, 0.64 at 3.7 eV, 1.8 at 5.0 eV and 1.6 at 7.1 eV.", "Light of 589 nm lies above the direct gap, so the index there is the real part of a complex one, which we haven't tested and which can change fast with the wavelength. The mean index rises by 0.0038 from 656 to 486 nm, for an Abbe number of 233.5, which doesn't count, since the crystal absorbs at or near those wavelengths.", "Sunlight (AM1.5G) offers 24.9 mA/cm² above the band gap of 1.62 eV, of which a film 500 nm thick on a mirror, with no reflection at its front, absorbs 15.9. With only the radiative loss of a perfect absorber with that gap, a film's efficiency would be 19.1%.", "HSE06 can hold up moments and open a false gap in a compound of a 4d or 5d metal that is really a metal, as many ruthenates and molybdates are.", "The remaining notes are on the crystal's structure and ground state.", "The crystal's structure is within 0.1 Å of space group R3.", "The crystal's relaxation began in space group R3 with 36 atoms in the primitive cell, and didn't keep that symmetry.", "The lowest calculated mixture of competing phases rests on the fitted energy of W, with which that metal's compounds are usually off by 0.1 eV for each of its atoms, and seldom by over 0.3. Alloys and other metal-rich compounds of W are left out in r²SCAN+U, and one of them might lower the mixture.", "The magnetic order is undecided, since the lowest states are too close to rank with confidence."]}, "run_times": {"this_property": ["HSE06 single point with band energies (36 atoms, 3×3×3 k-mesh, bands at 9 k-points, spin-polarised): 2.4 min on 32 vCPUs (AMD EPYC).", "r²SCAN+U single point with independent-particle optics (36 atoms, 144 k-points, 72-point k-mesh for the optics, 256 bands, k·p interpolation between the k-points, spin-polarised): 5.7 min on 16 vCPUs (AMD EPYC).", "r²SCAN+U single point with independent-particle optics (36 atoms, 144 k-points, 1 k-point for the optics, 75 empty bands, spin-polarised): 9.8 min on 16 vCPUs (AMD EPYC).", "Together these used 5.4 vCPU-hours."]}}